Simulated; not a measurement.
{"formula": "Np2Br3Cl3", "space_group": "P-6", "property": "refractive index and optical absorption", "method": {"name": "r²SCAN+rVV10 by independent particles, moved to HSE06's gap, without excitons, local fields, phonons or spin–orbit coupling", "program": "dft", "known_error": "We have no test on magnets, and in our tests on 54 other crystals with direct gaps over 1.2 eV, it missed the refractive index measured below the gap by 3% on average."}, "notes": ["Spin–orbit coupling, which is left out, splits a partly filled f shell, and may change the gap and this spectrum markedly.", "The onsets share the error of HSE06's gap. We have no test on such magnets, and in our tests on four magnetic dioxides of actinides HSE06 missed the measured gap by 0.3 eV on average.", "The remaining notes are on the crystal's structure and ground state.", "A partly filled 5f shell has several states in r²SCAN, and a calculation can end in one that is up to 0.1 eV per atom above the lowest, with another gap and another ranking of the magnetic orders.", "The ground state's moments on neptunium are the spins alone, without the orbital moments that spin–orbit coupling brings. The real moments on neptunium, and their order, may be quite different, or they may vanish.", "r²SCAN puts the filled 5f levels of neptunium too high and the empty ones too low, so the real gap may be much wider than r²SCAN's, as it was by 1.5 to 2 eV in our tests of three dioxides.", "r²SCAN+rVV10 can choose the wrong magnetic order, or give one to a crystal that really has none."], "caution": "The crystal's structure or ground state is in some doubt; see the notes after the results.", "values": {"refractive_index_at_long_wavelengths": 1.99, "electronic_permittivity": 3.94, "refractive_index_at_589_nm": 2.03, "refractive_index_at_589_nm_by_polarisation": {"across c": 2.01, "along c": 2.06}, "birefringence_at_long_wavelengths": 0.044, "birefringence_at_589_nm": 0.049, "abbe_number": 32, "onset_of_direct_absorption_at_1_per_μm_eV": 3.72, "onset_above_band_gap_eV": 0.04, "onset_of_direct_absorption_at_10_per_μm_eV": 5.39, "direct_absorption_at_589_nm_per_μm": 0, "efficiency_of_an_ideal_solar_cell_0.5_μm_thick_by_direct_absorption_percent": 0.5}, "structure": {"cell": {"a": 7.624, "c": 4.335}, "sites": [["Np", "1a", 0, 0, 0], ["Np", "1d", "1/3", "2/3", 0.5], ["Br", "3j", 0.0288, 0.4173, 0], ["Cl", "3k", 0.2596, 0.2481, 0.5]], "relaxed_in": "r²SCAN+rVV10", "starting_structure": "a calculated one from the Open Quantum Materials Database"}, "ground_state": {"method": "r²SCAN+rVV10", "program": "dft", "energy_above_hull_meV_per_atom": 0, "magnetic_order": "antiferromagnetic", "kind_of_order_is_decided_in_this_method": false}, "notes_on_the_results": {"notes": ["Every transition is moved up by 1.73 eV, which makes the least direct gap 3.72 eV, as in HSE06. The band gap in HSE06 is 3.68 eV, and without phonons nothing is absorbed between the two.", "The transition across r²SCAN+rVV10's least direct gap is forbidden or nearly so: its Kane energy 2|p|²/m is under 0.01 eV. No transition at that point up to 3.0 eV higher has a mean Kane energy of 1 eV.", "Up to 11 eV, the mean ε₂, smoothed by 0.1 eV, has peaks of 0.52 at 3.9 eV, 0.47 at 4.8 eV, 2.5 at 6.4 eV and 7.2 at 9.1 eV.", "In a magnet one shift for all transitions is crude, and those within an ion's own shell, which colour many such crystals, are missing. Its magnetic order, with its orbitals, has less symmetry than the given structure, and so adds to any difference between polarisations. Domains, or warmth, would average that part out. With Np, spin–orbit coupling could lower the edge by anything from almost nothing to about 1.2 eV, and no value from this spectrum is corrected for that. If p, d or f levels of Np form a band edge, spin–orbit coupling mixes them, which can brighten a weak or forbidden transition, though not one that parity forbids. r²SCAN+rVV10 misplaces the f levels of Np, so the transitions from or to them are unreliable.", "The remaining notes are on the crystal's structure and ground state.", "In its magnetic order, a distortion shifts atoms by up to 0.04 Å, which is averaged out in the structure that is given.", "Its orders lie further apart than couplings of spins could put them, mostly by their fillings of the 5f orbitals, so the order is in doubt."]}, "run_times": {"this_property": ["HSE06 single point with band energies, 2 runs (16 atoms, 18 k-points, bands at 4 k-points, spin-polarised): 7.7 to 11 min each on 16 vCPUs (Intel Xeon).", "PBEsol+U single point, 2 runs (16 atoms, 9 k-points, spin-polarised): 22 s to 1.9 min each on 4 vCPUs (Intel Xeon).", "PBEsol+U search for the lowest filling of the orbitals (16 atoms, 9 k-points, spin-polarised, light settings): 2.8 min on 4 vCPUs (Intel Xeon).", "r²SCAN+rVV10 single point with independent-particle optics, 2 runs (16 atoms, 5×5×5 k-mesh, spin-polarised): 9.8 min (1 k-point for the optics, 78 empty bands) and 24 min (126 empty bands, k·p interpolation between the k-points) on 16 vCPUs (Intel Xeon).", "Together these used 14 vCPU-hours."]}}